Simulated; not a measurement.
{"fragment": "Si(CH3)3(N(C(CH3)(NCH(CH3)2))(CH(CH3)2))", "formula": "SiC11H26N2", "face": "Cu(111)", "about": "Part of a network of reactions for the thermal atomic layer deposition of Cu on itself. The slab was cut from the crystal at rev-vdW-DF2's lattice (a = 3.608 Å), and is 6.2 Å thick, with its lowest 50% of atoms held. In rev-vdW-DF2's tests of this slab with Cl, CO and an adatom, a finer k-mesh than the energies' moved an energy of adsorption by up to 0.02 eV (1.4%), a wider cell (where the site was the same) by 0.03 eV (2.2%), and more held layers by 0.04 eV (3.0%), where the percentages are of those energies' mean size.", "method": "Plane-wave PAW DFT. rev-vdW-DF2 made the structures and vibrations, from starts that learned potentials proposed, and r²SCAN+rVV10, optB88-vdW and RPBE are single points on those structures. optB88-vdW is close kin to rev-vdW-DF2, so their agreement shows little, and RPBE has no dispersion, so it binds large fragments too weakly. A star marks what is adsorbed. Each fragment is alone in its cell on a clean face, where a film that grows is crowded and rough. Energies are electronic, with no zero-point energy unless they say so. The slab is Cu100, with its lowest 50 atoms held, in a cell of 1.41 nm² by 27.5 Å, with a dipole correction. Its k-mesh is 2×2 shifted for structures and 3×3 shifted for energies, which are extrapolated from a Gaussian smearing of 0.2 eV. Each energy had a search for lower electronic states. rev-vdW-DF2's also tested for a magnet, and the other methods have spin only where it found one. Free molecules and solids were relaxed in rev-vdW-DF2 too, in cells and meshes of their own, and each method has one cutoff for them and the slab. Atoms count as bonded within 1.22 times the sum of their covalent radii plus 0.1 Å, and hollows of different stacking aren't told apart. Wavenumbers are with the slab held still, so by the reduced mass the stretch of a bond to one of its atoms is too low, by up to about half where that atom is much the lighter.", "search": "The learned potential PET-MAD relaxed 112 starts, which were made by bringing the free molecule down onto the face, so a form that lies behind a barrier isn't among them. It then tried 96 changes to the lowest. Another learned potential relaxed 144 more starts. DFT relaxed 4 of the proposed structures.", "known_errors": ["Against 9 binding energies of H, O and small molecules on Ru, Rh and Ir, derived from measurements, the mean absolute error was 0.33 eV (29% of the mean size) in rev-vdW-DF2, 0.49 (43%) in r²SCAN+rVV10, 0.33 (29%) in optB88-vdW and 0.29 (25%) in RPBE. In rev-vdW-DF2, all of them were too strong. RPBE's error is mostly that of NH₃ and two alkanes, which it binds too weakly or not at all. In rev-vdW-DF2, 7 differences between them of over 0.2 eV (0.61 on average) were 25% off, and 100% had the right sign. So rev-vdW-DF2 missed our pass mark (0.2 eV and 25%, with differences under 50% off and 85% right in sign). Trends between faces are barely tested. No measured case had a halogen, a precursor or a large ligand, or was on Mo or a compound.", "A random 75 early fragments were searched again, about three times as hard and from another seed. In rev-vdW-DF2 that found a state over 0.1 eV lower (3% of a mean formation energy) in 6 of them, by at most 0.8 eV. The larger ones among them had had about 50 to 65 starts on PET-MAD, where later ones have 112."], "adsorption_energy_eV": {"reaction": "Si(CH3)3(N(C(CH3)(NCH(CH3)2))(CH(CH3)2))(g) → Si(CH3)3(N(C(CH3)(NCH(CH3)2))(CH(CH3)2))*", "rev-vdW-DF2": -0.84, "r²SCAN+rVV10": -1.09, "optB88-vdW": -1.1, "RPBE": 0.59, "range": "1.69 eV, 187% of their mean size (0.26 eV without RPBE)", "signs": "differ, but only by RPBE's"}, "formation_energy_eV": {"reaction": "11 CH4(g) + 2 NH3(g) + SiH4(g) → Si(CH3)3(N(C(CH3)(NCH(CH3)2))(CH(CH3)2))* + 14 H2(g)", "rev-vdW-DF2": 6.41, "r²SCAN+rVV10": 7.14, "optB88-vdW": 6.0, "RPBE": 10.25, "range": "4.25 eV, 57% of their mean size (1.14 eV without RPBE)", "signs": "agree"}, "desorption": {"about": "Whole, by detailed balance with an ideal gas, assuming that every collision sticks with no barrier, on 15 sites a nm². It may react sooner. The adsorbate's atoms vibrate harmonically on a rigid slab, with imaginary modes and those under 50 cm⁻¹ raised to that, which understates the entropy of what is loosely bound.", "°C": [200, 300, 400], "rev-vdW-DF2_zero_point_change_on_adsorbing_eV": -0.03, "free_energy_of_adsorption_at_10_Pa_eV": {"rev-vdW-DF2": [0.51, 0.79, 1.07], "r²SCAN+rVV10": [0.27, 0.55, 0.82], "optB88-vdW": [0.25, 0.53, 0.81]}, "log10_rate_constant_per_s": {"rev-vdW-DF2": [9.2, 10.7, 11.7], "r²SCAN+rVV10": [6.6, 8.5, 9.8], "optB88-vdW": [6.4, 8.4, 9.7], "range": [2.8, 2.3, 2.0]}, "unbound_at_this_structure_or_too_weakly_bound_for_a_rate_in": ["RPBE"]}, "in_rev-vdW-DF2": {"bonded": "no bond to the slab", "bonds_to_the_slab_Å": "none, and the nearest contact is 2.31 Å", "own_bonds_Å": {"C1–C5": 1.51, "C5–N6": 1.29, "N6–C7": 1.45, "C7–C9": 1.53, "C7–C13": 1.53, "C5–N17": 1.39, "N17–C18": 1.48, "C18–C20": 1.53, "C18–C24": 1.53, "N17–Si28": 1.8, "Si28–C29": 1.89, "Si28–C33": 1.88, "Si28–C37": 1.88}, "bader_charge_e": -0.04, "bader_charges_e": {"C1": -0.01, "C5": 1.02, "N6": -1.14, "C7": 0.37, "C9": 0.02, "C13": 0.02, "N17": -1.41, "C18": 0.35, "C20": 0.01, "C24": 0.03, "Si28": 2.85, "C29": -0.7, "C33": -0.7, "C37": -0.7}, "work_function_eV": {"clean": 5.04, "with_it": 4.58}, "largest_move_of_a_slab_atom_Å": 0.02, "wavenumbers_cm-1": "9i 14 29 33 44 50 55 69 78 88 102 124 142 156 167 174 177 186 197 208 212 226 234 237 251 264 274 291 307 353 378 424 433 449 478 543 564 610 661 680 680 689 742 765 792 815 821 834 853 871 893 896 919 925 941 983 999 1055 1101 1108 1109 1133 1146 1172 1197 1228 1242 1259 1276 1302 1307 1333 1337 1343 1355 1363 1366 1389 1398 1404 1406 1411 1414 1417 1419 1422 1424 1427 1439 1444 1449 1451 1457 1588 2694 2850 2907 2917 2920 2923 2936 2937 2946 2955 2970 2978 2986 2990 2994 2997 3003 3003 3006 3012 3014 3017 3024 3032 3035 3038", "poses_and_their_eV_above_it_on_the_structures_mesh": [["no bond to the slab", 0.0], ["no bond to the slab", 0.05]], "structure_Å": "C1 0.00 0.00 3.29; H2 0.60 -0.36 2.44; H3 -1.03 0.15 2.95; H4 -0.01 -0.81 4.04; C5 0.58 1.28 3.85; N6 -0.07 2.39 4.00; C7 -1.44 2.56 3.56; H8 -1.62 2.06 2.57; C9 -2.44 1.98 4.57; H10 -2.30 2.47 5.55; H11 -2.29 0.90 4.71; H12 -3.47 2.15 4.24; C13 -1.70 4.05 3.36; H14 -2.74 4.24 3.02; H15 -1.02 4.47 2.60; H16 -1.54 4.60 4.30; N17 1.93 1.33 4.16; C18 2.71 0.16 4.63; H19 3.68 0.58 4.92; C20 3.02 -0.90 3.56; H21 2.17 -1.55 3.34; H22 3.85 -1.54 3.91; H23 3.34 -0.41 2.63; C24 2.12 -0.46 5.91; H25 1.96 0.31 6.68; H26 1.16 -0.96 5.73; H27 2.81 -1.21 6.31; Si28 2.58 2.98 4.47; C29 4.46 2.82 4.36; H30 4.93 2.29 5.20; H31 4.77 2.33 3.43; H32 4.89 3.84 4.35; C33 2.10 4.22 3.14; H34 2.96 4.84 2.86; H35 1.77 3.66 2.24; H36 1.27 4.86 3.44; C37 2.14 3.60 6.19; H38 2.59 4.59 6.37; H39 2.51 2.92 6.97; H40 1.05 3.69 6.30"}, "run_times": ["a search for a fragment's poses with the learned potential PET-MAD (140 atoms): 1,709 s on 16 vCPUs (AMD EPYC).", "relaxations with a learned potential, and not DFT (140 atoms): 28 s on one shared H100.", "rev-vdW-DF2 relaxation of a slab, 5 runs (100 to 140 atoms): 52 to 1,322 s each on 16 vCPUs (AMD EPYC, Intel Xeon).", "rev-vdW-DF2 single point on a slab, with a search for lower electronic states, 2 runs (100 atoms): 37 to 1,438 s each on 16 vCPUs (AMD EPYC, Intel Xeon).", "r²SCAN+rVV10 single point on a slab, with a search for lower electronic states, 2 runs (100 to 140 atoms): 196 to 378 s each on 16 vCPUs (AMD EPYC).", "optB88-vdW single point on a slab, with a search for lower electronic states, 2 runs (100 to 140 atoms): 139 to 176 s each on 16 vCPUs (AMD EPYC, Intel Xeon).", "RPBE single point on a slab, with a search for lower electronic states, 2 runs (100 to 140 atoms): 89 to 96 s each on 16 vCPUs (AMD EPYC, Intel Xeon).", "a run of the DFT code that needed more memory (140 atoms): 1,274 s on 16 vCPUs (Intel Xeon).", "rev-vdW-DF2 single point on a slab, with a search for lower electronic states (140 atoms): 1,071 s on 32 vCPUs (Intel Xeon).", "rev-vdW-DF2 force constants of an adsorbate by finite differences in the DFT code, 7 runs (140 atoms): 932 to 3,060 s each on 16 vCPUs (AMD EPYC, Intel Xeon)."]}